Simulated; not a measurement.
{"series": "SiCl2N(CH3)2*, on the clean faces of conductors", "what_changes": "the face", "about": "These values are gathered from the members' own records, and the series may have further members that aren't given here. A pair of members is compared in the methods that have both. The methods disagree on it if two put it in opposite orders, each by more than any stated margin, and it's otherwise too close to tell if one is within that margin. Signs are counted likewise. A percentage is null where the mean size is within the margin. Agreement between methods doesn't show that they're right.", "quantities": [{"quantity": "the energy of 2 CH4(g) + NH3(g) + SiH4(g) + 2 HCl(g) → SiCl2N(CH3)2* + 5.5 H2(g), in eV", "methods_and_checks": ["Plane-wave PAW DFT. rev-vdW-DF2 made the structures and vibrations, from starts that learned potentials proposed, and r²SCAN+rVV10, optB88-vdW and RPBE are single points on those structures. optB88-vdW is close kin to rev-vdW-DF2, so their agreement shows little, and RPBE has no dispersion, so it binds large fragments too weakly. A star marks what is adsorbed. Each fragment is alone in its cell on a clean face, where a film that grows is crowded and rough. Energies are electronic, with no zero-point energy unless they say so. Against 9 binding energies of H, O and small molecules on Ru, Rh and Ir, derived from measurements, the mean absolute error was 0.33 eV (29% of the mean size) in rev-vdW-DF2, 0.49 (43%) in r²SCAN+rVV10, 0.33 (29%) in optB88-vdW and 0.29 (25%) in RPBE. In rev-vdW-DF2, all of them were too strong. RPBE's error is mostly that of NH₃ and two alkanes, which it binds too weakly or not at all. In rev-vdW-DF2, 7 differences between them of over 0.2 eV (0.61 on average) were 25% off, and 100% had the right sign. So rev-vdW-DF2 missed our pass mark (0.2 eV and 25%, with differences under 50% off and 85% right in sign). Trends between faces are barely tested. No measured case had a halogen, a precursor or a large ligand, or was on Mo or a compound."], "members": [{"member": "C49-TiSi₂(021)", "rev-vdW-DF2": -1.35, "r²SCAN+rVV10": -1.14, "optB88-vdW": -1.4, "RPBE": 0.66}, {"member": "C54-TiSi₂(111)", "rev-vdW-DF2": -1.59, "r²SCAN+rVV10": -1.39, "optB88-vdW": -1.68, "RPBE": 0.35}, {"member": "C54-TiSi₂(131)", "note": "In DFT 3 of its 4 starts didn't stay whole, and the lowest of those became SiN(CH3)2* + 2 Cl*, so this minimum may be a high and short-lived one, whose energy is no guide to how strongly the face binds it.", "rev-vdW-DF2": -2.47, "r²SCAN+rVV10": -2.28, "optB88-vdW": -2.58, "RPBE": -0.31}, {"member": "CoSi(100)", "rev-vdW-DF2": -2.33, "r²SCAN+rVV10": -2.33, "optB88-vdW": -2.42, "RPBE": -0.14}, {"member": "CoSi₂(110)", "rev-vdW-DF2": -1.7, "r²SCAN+rVV10": -1.73, "optB88-vdW": -1.8, "RPBE": 0.35}, {"member": "CoSi₂(111)", "rev-vdW-DF2": -1.89, "r²SCAN+rVV10": -1.95, "optB88-vdW": -1.94, "RPBE": 0.14}, {"member": "CsCl-type RuSi(110)", "rev-vdW-DF2": -1.97, "r²SCAN+rVV10": -1.91, "optB88-vdW": -2.06, "RPBE": 0.18}, {"member": "HfSi(210)", "note": "In DFT 2 of its 3 starts didn't stay whole, and the lowest of those became SiClN(CH3)2* + Cl*, so this minimum may be a high and short-lived one, whose energy is no guide to how strongly the face binds it.", "rev-vdW-DF2": -2.25, "r²SCAN+rVV10": -2.05, "optB88-vdW": -2.39, "RPBE": -0.09}, {"member": "IrSi(011)", "rev-vdW-DF2": -2.7, "r²SCAN+rVV10": -2.89, "optB88-vdW": -2.76, "RPBE": -0.56}, {"member": "MnP-type RhSi(011)", "rev-vdW-DF2": -2.37, "r²SCAN+rVV10": -2.43, "optB88-vdW": -2.45, "RPBE": -0.2}, {"member": "Mo₃Si(110)", "rev-vdW-DF2": -1.98, "r²SCAN+rVV10": -1.82, "optB88-vdW": -2.05, "RPBE": 0.13}, {"member": "Mo₅Si₃(110)", "rev-vdW-DF2": -1.7, "r²SCAN+rVV10": -1.55, "optB88-vdW": -1.83, "RPBE": 0.52}, {"member": "NbSi₂(10-12)", "rev-vdW-DF2": -1.88, "r²SCAN+rVV10": -1.78, "optB88-vdW": -1.96, "RPBE": 0.12}, {"member": "NiSi(010)", "rev-vdW-DF2": -1.85, "r²SCAN+rVV10": -1.91, "optB88-vdW": -1.95, "RPBE": 0.27}, {"member": "NiSi(111)", "rev-vdW-DF2": -2.03, "r²SCAN+rVV10": -2.05, "optB88-vdW": -2.12, "RPBE": 0.0}, {"member": "NiSi₂(111)", "rev-vdW-DF2": -1.22, "r²SCAN+rVV10": -1.17, "optB88-vdW": -1.43, "RPBE": 0.47}, {"member": "PtSi(011)", "rev-vdW-DF2": -1.93, "r²SCAN+rVV10": -2.07, "optB88-vdW": -2.04, "RPBE": 0.0}, {"member": "ScSi(010)", "note": "In DFT 4 of its 6 starts didn't stay whole, and the lowest of those became SiN(CH3)2* + 2 Cl*, so this minimum may be a high and short-lived one, whose energy is no guide to how strongly the face binds it.", "rev-vdW-DF2": -2.53, "r²SCAN+rVV10": -2.33, "optB88-vdW": -2.75, "RPBE": -0.58}, {"member": "TaSi₂(10-12)", "rev-vdW-DF2": -1.9, "r²SCAN+rVV10": -1.83, "optB88-vdW": -1.98, "RPBE": 0.11}, {"member": "TiSi(210)", "rev-vdW-DF2": -2.01, "r²SCAN+rVV10": -1.77, "optB88-vdW": -2.13, "RPBE": 0.2}, {"member": "Ti₅Si₃(0001)", "note": "It has no spin in r²SCAN+rVV10, which would make the slab a stronger magnet. Its energy includes rev-vdW-DF2's change with spin less the clean slab's, of -0.01 eV. It had the program's warning on its electronic state: unconfirmed state.", "rev-vdW-DF2": -3.37, "r²SCAN+rVV10": -3.32, "optB88-vdW": -3.42, "RPBE": -1.06}, {"member": "ZrSi₂(021)", "rev-vdW-DF2": -1.51, "r²SCAN+rVV10": -1.44, "optB88-vdW": -1.67, "RPBE": 0.37}, {"member": "hexagonal MoSi₂(10-11)", "rev-vdW-DF2": -1.63, "r²SCAN+rVV10": -1.53, "optB88-vdW": -1.68, "RPBE": 0.55}, {"member": "tetragonal MoSi₂(110)", "note": "In DFT 1 of its 5 starts didn't stay whole, and the lowest of those became SiClN(CH3)2* + Cl*, so this minimum may be a high and short-lived one, whose energy is no guide to how strongly the face binds it.", "rev-vdW-DF2": -2.05, "r²SCAN+rVV10": -1.9, "optB88-vdW": -2.15, "RPBE": 0.09}, {"member": "tetragonal MoSi₂(112)", "rev-vdW-DF2": -1.96, "r²SCAN+rVV10": -1.91, "optB88-vdW": -2.02, "RPBE": 0.18}, {"member": "tetragonal WSi₂(112)", "rev-vdW-DF2": -2.03, "r²SCAN+rVV10": -2.03, "optB88-vdW": -2.09, "RPBE": 0.12}, {"member": "δ-Ni₂Si(100)", "rev-vdW-DF2": -2.25, "r²SCAN+rVV10": -2.32, "optB88-vdW": -2.36, "RPBE": -0.25}], "agreement": {"margin": 0.05, "all methods but RPBE": {"on_each_member's_sign": {"agree": 27, "disagree": 0}, "on_each_pair's_order": {"agree": 280, "disagree": 12, "too_close_to_tell": 59}}, "all methods": {"on_each_member's_sign": {"agree": 8, "disagree": 17, "too_close_to_tell": 2}, "on_each_pair's_order": {"agree": 264, "disagree": 28, "too_close_to_tell": 59}}, "r²SCAN+rVV10 against rev-vdW-DF2": {"on_each_member's_sign": {"agree": 27, "disagree": 0}, "on_each_pair's_order": {"agree": 285, "disagree": 9, "too_close_to_tell": 57}, "mean_difference": 0.06, "mean_absolute_difference_as_percent_of_the_mean_size": 5.3, "mean_absolute_difference_in_changes_between_members_as_percent_of_their_mean_size": 27.8}, "optB88-vdW against rev-vdW-DF2": {"on_each_member's_sign": {"agree": 27, "disagree": 0}, "on_each_pair's_order": {"agree": 313, "disagree": 0, "too_close_to_tell": 38}, "mean_difference": -0.0985, "mean_absolute_difference_as_percent_of_the_mean_size": 4.9, "mean_absolute_difference_in_changes_between_members_as_percent_of_their_mean_size": 9.8}, "RPBE against rev-vdW-DF2": {"on_each_member's_sign": {"agree": 8, "disagree": 17, "too_close_to_tell": 2}, "on_each_pair's_order": {"agree": 284, "disagree": 16, "too_close_to_tell": 51}, "mean_difference": 2.08, "mean_absolute_difference_as_percent_of_the_mean_size": 103.0, "mean_absolute_difference_in_changes_between_members_as_percent_of_their_mean_size": 29.6}}}]}